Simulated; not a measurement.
{"formula": "SmH2", "space_group": "Fm-3m", "property": "pair of antisites", "of": {"defect": "H and Sm on each other's sites", "charge": 0}, "method": {"name": "r²SCAN supercell, relaxed in a fixed cell", "program": "our DFT code", "known_error": "It wasn't checked against measurement; in our tests larger cells changed it by up to 0.52 eV, and may change it by more where the two atoms aren't neighbours or leave their sites."}, "notes": ["DFT relaxed at least one pair, and any others may have been relaxed only by a learned potential (PET-OMat).", "The remaining notes are on the crystal's structure and ground state.", "Sm is calculated as trivalent, with its 4f electrons held in the core, so their moment and levels are left out. Its PAW file is pslibrary's, regenerated with an added f projector that was set by agreement with VASP."], "values": {"energy_to_exchange_two_nearby_atoms_eV": null}, "structure": {"cell": {"a": 5.372}, "sites": [["Sm", "4a", 0, 0, 0], ["H", "8c", 0.25, 0.25, 0.25]], "relaxed_in": "r²SCAN", "starting_structure": "a measured one from the Crystallography Open Database"}, "ground_state": {"method": "r²SCAN", "program": "our DFT code", "energy_above_hull_meV_per_atom": 0, "magnetic_order_without_4f_moments": "none"}, "notes_on_the_results": {"notes": ["Its energy isn't settled. No pair that was calculated stays exchanged: on relaxing, an atom goes back to its own site, or to another site of its element, or a like atom takes the site that it left."]}, "run_times": {"this_property": ["The learned potential PET-OMat, relaxations of a supercell with an antisite pair, 2 runs (48 atoms, 1 defect position): 45 s to 1.7 min each on 16 vCPUs (AMD EPYC).", "Our DFT code, r²SCAN relaxation in a fixed cell, 2 runs (48 atoms, 3×3×3 k-mesh): 47 s (26 steps) and 85 s (28 steps) on 16 vCPUs (AMD EPYC).", "Our DFT code, r²SCAN single point, 2 runs (3 atoms): 3 s (432 k-points) and 7 s (5,488 k-points) on 4 vCPUs (AMD EPYC).", "Together these used 75 vCPU-minutes.", "Its runs, timed or not, include those on the perfect crystal."]}}